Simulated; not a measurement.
{"material": "amorphous SiO₂/largely crystalline HfO₂ with an oxide layer of 75% Ge and 25% Th", "family": "dipole layers between amorphous silica and largely crystalline hafnia", "design": {"dopant": "Ge", "codopant": "Th", "share": 25}, "added_cations_1e14_per_cm2": {"Ge": 5.44, "Th": 1.81}, "method": "Learned potentials made this structure. NEP89 quenched the two films, and PET-MAD relaxed them, and then, with every mass set to 25 u, melted the middle of the stack at 5000 K, held it at 3200 K for 4.5 ps, cooled it to 1400 K in 9 ps and then to 100 K, and relaxed it. r²SCAN at 500 eV (PAW, Γ point, dipole correction) then relaxed it for up to 12 steps, towards 0.12 eV/Å. Atoms tagged 0 stayed where the potentials put them, and those tagged 2 moved as one body. The undoped stacks' and crystalline oxides' values were calculated beforehand in the DFT code, with the same PAW files. A threshold shift is the vacuum step of a blank, which is the same stack with a layer of HfO₂, less this stack's.", "check_against_measurements": "This method missed its check: for six elements, differences between mean shifts were 0.32 V off, where 0.25 was allowed and predicting no change gives 0.44. That supports a large change's direction, and not its size. The other quantities are unchecked. No measured shift was compared for Ge. No measured shift was compared for Th.", "limits": "There is no silicon channel, gate metal or fixed charge, and the layer was put at the interface by hand. The potentials have no explicit long-range electrostatics. PET-MAD's energies favour large dipoles more than r²SCAN's do, so it probably exaggerates differences between layers. The slab's free faces can set its gap. The melt's height is fixed by an assumed volume for each oxide, which the added thickness mostly repeats.", "note": "This is one small glass. Its step scatters from glass to glass by 0.6 to 1.2 V, depending on the layer, so only the mean of many is a prediction. A state's shares are as the DFT code divides it among the atoms, and another division would give other shares.", "zero_of_the_shifts": "The blank only adds HfO₂ to HfO₂, which should shift nothing, yet its vacuum step lies 0.26 ± 0.05 V from that of the stack with no layer, for an unknown cause. So the zero of these shifts is unsure by about that much, and those from the blank were mostly more negative than the measured ones. This layer's mean shift is negative from the blank and positive from the stack with no layer, so the calculation doesn't show which way it moves a threshold.", "threshold_shift_of_all_cells_V": {"mean": -0.106, "standard_error": 0.07, "cells": 124, "mean_from_the_stack_with_no_layer": 0.166}, "r2SCAN": {"vacuum_step_hafnia_less_silica_eV": -1.671, "slab_gap_eV": 4.13, "highest_filled_state_shares": {"O": 0.92, "Si": 0.0, "Hf": 0.02, "Ge": 0.01, "Th": 0.05}, "lowest_empty_state_shares": {"O": 0.52, "Si": 0.0, "Hf": 0.27, "Ge": 0.2, "Th": 0.01}, "threshold_shift_V": 0.044, "largest_force_left_eV_per_angstrom": 0.066, "dopants": {"Ge": {"effective_coordination_number": 4.26, "oxygen_bond_angstrom": 1.784, "share_of_its_oxygens_on_Si": 0.09, "share_of_its_oxygens_on_Hf": 0.83}, "Th": {"effective_coordination_number": 5.88, "oxygen_bond_angstrom": 2.37, "share_of_its_oxygens_on_Si": 0.08, "share_of_its_oxygens_on_Hf": 0.83}}, "Si_O_Si_bridges": 45, "oxygens_on_one_Si": 6, "O_O_bonds": 0}, "structure_from_the_learned_potentials": {"cell_angstrom": [10.5, 10.5, 29.0], "elements": "O O O Si O Si Si Si O O O O O O Si O Si Si O O O O O O Si O Si O O Si Si Si O Si O O O Si Si O O O O O O O O Si O O O Si O Si O O O O O O Si O Si O Si O Si O Si O Si O O O O O O O Hf O O O O O O Hf Hf Hf O Hf O Hf O O Hf O O O O O O O O O O Hf O O Hf O O O O Hf O Hf Hf O O O O Hf O Hf O O Hf O O O Hf Hf O O Hf Hf Hf Hf O Hf Hf O O Hf O O O Ge Th O O Ge O O O O O O Ge Ge Th Ge O Ge O O O O", "tags": "101000111111111001111000110001010101111100111011101011100000001001110000112112112122122211111222121211211222112211112222212112211111212222212221111111111111111111111111", "positions_angstrom": [[5.068, 7.706, 11.25], [4.009, 0.845, 5.613], [9.921, 0.576, 11.968], [4.506, 9.771, 5.728], [3.148, 3.468, 6.08], [2.521, 4.906, 6.677], [3.243, 5.005, 9.619], [9.189, 2.949, 9.134], [6.922, 2.751, 12.527], [9.945, 6.355, 10.935], [9.746, 3.122, 12.291], [6.855, 8.061, 14.38], [1.972, 5.717, 10.262], [6.468, 5.584, 15.392], [5.318, 2.976, 12.208], [4.399, 2.02, 7.973], [7.486, 9.611, 5.919], [4.111, 2.322, 9.547], [4.281, 1.758, 12.656], [3.426, 1.005, 10.146], [6.271, 9.756, 12.294], [7.993, 0.663, 5.778], [10.472, 0.589, 6.162], [8.596, 8.468, 5.505], [5.094, 9.325, 11.251], [7.275, 6.466, 10.35], [9.773, 7.464, 6.061], [3.448, 8.718, 5.017], [9.188, 4.302, 8.19], [3.191, 0.932, 11.747], [3.411, 1.947, 6.676], [8.593, 7.25, 10.855], [0.634, 7.739, 5.171], [0.161, 1.956, 11.521], [2.069, 1.305, 7.334], [1.079, 8.231, 16.249], [1.546, 7.194, 12.35], [7.395, 9.044, 13.18], [1.024, 6.841, 10.895], [8.122, 3.334, 10.288], [2.666, 6.396, 5.969], [0.243, 10.16, 8.558], [8.966, 8.507, 9.873], [2.97, 3.441, 9.817], [1.71, 1.612, 11.998], [9.349, 5.873, 5.988], [5.619, 9.753, 9.741], [9.876, 0.196, 13.565], [1.057, 8.099, 9.871], [8.902, 1.745, 8.056], [5.306, 2.806, 10.545], [9.834, 4.478, 6.702], [4.706, 5.451, 10.161], [8.197, 3.583, 11.908], [0.02, 2.4, 9.954], [1.863, 9.152, 6.857], [10.144, 7.732, 7.638], [6.03, 9.548, 5.146], [9.42, 3.087, 5.896], [0.948, 4.583, 6.851], [9.185, 1.55, 6.456], [3.348, 5.159, 8.034], [5.688, 6.717, 10.118], [7.209, 9.273, 7.482], [2.166, 7.961, 5.742], [4.765, 4.29, 13.007], [10.332, 8.65, 8.972], [8.005, 5.092, 12.476], [1.078, 0.036, 7.218], [4.611, 9.432, 7.326], [5.838, 8.989, 8.28], [5.655, 7.423, 8.669], [8.403, 4.196, 14.978], [10.139, 1.594, 14.398], [1.697, 4.183, 23.931], [8.574, 2.463, 16.677], [0.559, 7.624, 20.428], [4.136, 0.674, 23.981], [1.058, 7.658, 14.198], [9.857, 8.761, 18.397], [1.732, 2.436, 21.974], [2.871, 0.308, 20.092], [1.696, 0.682, 23.927], [6.949, 7.677, 23.932], [10.272, 6.07, 18.485], [5.574, 4.177, 22.458], [0.325, 4.179, 22.455], [8.242, 5.926, 23.555], [2.8, 8.099, 19.226], [6.941, 2.173, 19.877], [2.866, 6.998, 15.03], [1.603, 5.993, 19.601], [9.943, 6.605, 14.397], [4.139, 4.176, 23.982], [5.573, 0.675, 22.459], [9.386, 0.678, 23.983], [8.186, 7.608, 16.403], [1.734, 9.427, 21.973], [8.364, 10.153, 13.786], [9.389, 4.178, 23.981], [7.986, 5.396, 17.995], [0.336, 4.505, 20.348], [9.705, 2.43, 22.165], [0.412, 4.039, 15.765], [8.415, 3.416, 19.797], [8.24, 9.425, 23.557], [9.71, 9.431, 22.168], [4.457, 2.425, 22.168], [7.445, 9.119, 19.928], [2.955, 4.354, 19.97], [6.984, 5.928, 21.972], [9.708, 5.928, 22.162], [5.117, 4.716, 17.577], [7.817, 0.602, 17.284], [5.689, 8.129, 20.281], [8.952, 5.236, 19.914], [8.239, 2.427, 23.558], [4.458, 9.424, 22.165], [6.985, 9.422, 21.974], [6.948, 4.18, 23.928], [1.698, 7.676, 23.925], [4.315, 9.505, 19.665], [1.735, 5.924, 21.969], [8.081, 6.105, 14.164], [3.004, 3.35, 15.975], [4.459, 5.925, 22.165], [0.323, 0.681, 22.458], [8.143, 0.535, 19.321], [5.729, 0.459, 20.342], [5.663, 3.833, 20.208], [1.196, 9.458, 19.786], [2.021, 2.162, 19.836], [9.39, 7.676, 23.978], [6.459, 10.37, 15.924], [0.326, 7.677, 22.453], [5.577, 7.675, 22.458], [2.99, 5.925, 23.554], [2.988, 2.427, 23.556], [4.138, 7.675, 23.982], [7.025, 4.015, 16.673], [2.99, 9.424, 23.556], [6.982, 2.426, 21.975], [6.946, 0.676, 23.928], [3.195, 8.663, 16.564], [3.316, 10.176, 15.416], [4.322, 9.982, 17.786], [6.441, 2.14, 17.878], [9.623, 2.966, 15.332], [4.31, 5.136, 15.079], [3.675, 9.857, 11.892], [1.1, 2.722, 18.177], [0.172, 9.51, 16.997], [8.265, 7.294, 19.699], [6.989, 9.181, 17.991], [1.546, 10.173, 17.849], [9.443, 10.471, 16.336], [5.624, 3.052, 15.513], [3.771, 2.352, 18.595], [8.883, 7.111, 17.958], [4.394, 3.988, 18.986], [4.396, 1.409, 16.383], [6.568, 8.549, 16.225], [0.435, 9.545, 13.92], [1.643, 3.876, 16.99], [5.024, 7.758, 16.413], [2.186, 5.395, 17.691], [0.456, 0.778, 20.34], [8.224, 7.856, 12.358]]}, "structure_after_r2SCAN": {"cell_angstrom": [10.5, 10.5, 29.0], "elements": "O O O Si O Si Si Si O O O O O O Si O Si Si O O O O O O Si O Si O O Si Si Si O Si O O O Si Si O O O O O O O O Si O O O Si O Si O O O O O O Si O Si O Si O Si O Si O Si O O O O O O O Hf O O O O O O Hf Hf Hf O Hf O Hf O O Hf O O O O O O O O O O Hf O O Hf O O O O Hf O Hf Hf O O O O Hf O Hf O O Hf O O O Hf Hf O O Hf Hf Hf Hf O Hf Hf O O Hf O O O Ge Th O O Ge O O O O O O Ge Ge Th Ge O Ge O O O O", "tags": "101000111111111001111000110001010101111100111011101011100000001001110000112112112122122211111222121211211222112211112222212112211111212222212221111111111111111111111111", "positions_angstrom": [[5.178, 7.564, 11.249], [4.009, 0.845, 5.613], [10.052, 0.287, 11.838], [4.506, 9.771, 5.728], [3.148, 3.468, 6.08], [2.521, 4.906, 6.677], [3.286, 4.921, 9.6], [9.232, 2.927, 9.126], [6.992, 2.467, 12.497], [9.995, 6.241, 10.817], [9.757, 2.811, 12.313], [7.063, 7.662, 14.335], [1.954, 5.595, 10.132], [6.638, 5.078, 15.37], [5.4, 2.739, 12.189], [4.399, 2.02, 7.973], [7.486, 9.611, 5.919], [4.144, 2.229, 9.55], [4.337, 1.543, 12.612], [3.458, 0.889, 10.095], [6.311, 9.529, 12.406], [7.993, 0.663, 5.778], [10.472, 0.589, 6.162], [8.596, 8.468, 5.505], [5.178, 9.179, 11.279], [7.334, 6.317, 10.242], [9.773, 7.464, 6.061], [3.448, 8.718, 5.017], [9.188, 4.302, 8.19], [3.232, 0.754, 11.69], [3.411, 1.947, 6.676], [8.638, 7.123, 10.752], [0.634, 7.739, 5.171], [0.208, 1.738, 11.463], [2.069, 1.305, 7.334], [1.271, 7.749, 16.113], [1.694, 7.025, 12.193], [7.5, 8.759, 13.167], [1.061, 6.745, 10.773], [8.159, 3.228, 10.284], [2.666, 6.396, 5.969], [0.243, 10.16, 8.558], [8.977, 8.44, 9.84], [3.033, 3.363, 9.843], [1.765, 1.447, 11.947], [9.349, 5.873, 5.988], [5.684, 9.69, 9.786], [10.045, -0.177, 13.423], [1.082, 8.06, 9.824], [8.902, 1.745, 8.056], [5.37, 2.647, 10.532], [9.834, 4.478, 6.702], [4.758, 5.356, 10.118], [8.241, 3.343, 11.906], [0.058, 2.333, 9.94], [1.863, 9.152, 6.857], [10.144, 7.732, 7.638], [6.03, 9.548, 5.146], [9.42, 3.087, 5.896], [0.948, 4.583, 6.851], [9.185, 1.55, 6.456], [3.348, 5.159, 8.034], [5.748, 6.618, 10.061], [7.209, 9.273, 7.482], [2.166, 7.961, 5.742], [4.878, 4.039, 13.009], [10.343, 8.642, 8.965], [8.06, 4.847, 12.459], [1.078, 0.036, 7.218], [4.611, 9.432, 7.326], [5.838, 8.989, 8.28], [5.655, 7.423, 8.669], [8.622, 3.782, 14.912], [10.404, 1.165, 14.301], [1.885, 3.414, 23.812], [8.727, 1.912, 16.494], [0.774, 6.872, 20.318], [4.324, -0.095, 23.862], [1.238, 7.274, 14.061], [10.121, 8.104, 18.283], [1.92, 1.667, 21.856], [3.099, -0.422, 20.03], [1.884, -0.086, 23.809], [7.137, 6.908, 23.813], [10.491, 5.396, 18.352], [5.762, 3.408, 22.339], [0.514, 3.41, 22.337], [8.43, 5.157, 23.437], [3.002, 7.415, 19.058], [7.124, 1.486, 19.769], [3.036, 6.541, 14.893], [1.793, 5.251, 19.482], [10.152, 6.191, 14.226], [4.327, 3.407, 23.863], [5.762, -0.094, 22.34], [9.575, -0.09, 23.865], [8.39, 6.997, 16.313], [1.922, 8.658, 21.855], [8.516, 9.86, 13.721], [9.578, 3.409, 23.863], [8.18, 4.794, 17.917], [0.504, 3.799, 20.219], [9.893, 1.661, 22.047], [0.605, 3.528, 15.719], [8.544, 2.795, 19.772], [8.428, 8.656, 23.438], [9.898, 8.662, 22.049], [4.645, 1.656, 22.05], [7.617, 8.48, 19.811], [3.109, 3.598, 19.875], [7.172, 5.159, 21.854], [9.896, 5.159, 22.044], [5.3, 4.08, 17.54], [8.023, 0.051, 17.159], [5.887, 7.415, 20.137], [9.138, 4.589, 19.808], [8.427, 1.658, 23.44], [4.647, 8.656, 22.047], [7.173, 8.653, 21.856], [7.137, 3.411, 23.81], [1.886, 6.907, 23.806], [4.517, 8.793, 19.502], [1.923, 5.155, 21.851], [8.262, 5.725, 14.193], [3.204, 2.725, 15.863], [4.647, 5.156, 22.047], [0.511, -0.088, 22.34], [8.352, -0.1, 19.184], [5.967, -0.291, 20.221], [5.806, 3.095, 20.131], [1.415, 8.709, 19.68], [2.21, 1.404, 19.691], [9.578, 6.907, 23.859], [6.641, 9.812, 15.846], [0.514, 6.908, 22.335], [5.765, 6.906, 22.34], [3.178, 5.156, 23.435], [3.177, 1.658, 23.438], [4.327, 6.906, 23.863], [7.2, 3.458, 16.558], [3.178, 8.655, 23.437], [7.17, 1.657, 21.857], [7.134, -0.093, 23.81], [3.375, 8.106, 16.43], [3.512, 9.609, 15.278], [4.528, 9.373, 17.658], [6.649, 1.539, 17.781], [9.806, 2.508, 15.207], [4.461, 4.695, 15.122], [3.723, 9.691, 11.839], [1.302, 2.038, 18.04], [0.386, 8.986, 16.933], [8.499, 6.688, 19.596], [7.184, 8.572, 17.875], [1.776, 9.599, 17.799], [9.672, 9.942, 16.258], [5.832, 2.513, 15.406], [3.971, 1.639, 18.476], [9.122, 6.474, 17.857], [4.559, 3.281, 18.894], [4.623, 0.825, 16.227], [6.744, 7.98, 16.169], [0.569, 9.144, 13.761], [1.853, 3.218, 16.884], [5.202, 7.153, 16.299], [2.442, 4.727, 17.587], [0.656, 0.021, 20.227], [8.304, 7.66, 12.26]]}, "run_times": ["melt and quench of 2 cells with the learned potential PET-MAD, 64 runs (168 atoms): 2,076 to 5,942 s each on 4 vCPUs (AMD EPYC, Intel Xeon).", "r²SCAN relaxation, 127 runs (168 atoms): 163 to 1,431 s each on 16 vCPUs (AMD EPYC, Intel Xeon).", "HSE06 single point, 4 runs (168 atoms): 518 to 877 s each on 16 vCPUs (AMD EPYC, Intel Xeon)."]}